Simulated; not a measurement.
{"formula": "CrSCl", "space_group": "Pmmn", "property": "relaxed structure and formation energy", "method": {"name": "r²SCAN+rVV10", "program": "dft", "known_error": "On layered crystals in our tests, it missed measured formation enthalpies by 0.08 eV per atom and volumes by 1.9% on average. Its competing phases and elements may have used any of our builds. Put on one zero, their energies agreed within 0.13 meV per atom in nine of ten, but about one magnetic run in fifty ended in another state."}, "notes": ["A learned potential took the relaxation's first steps, and DFT finished it. No distortion of lower symmetry was looked for, except any that an order of spins or orbitals brings, so the crystal may be unstable against one.", "The hull is built from a list of measured and predicted phases of these elements, in the same method. Most of those were relaxed by a learned potential and then loosely by DFT, which in a few left the potential's cell as it was.", "In our tests the cohesive energies of 22 transition metals missed by 0.4 eV per atom on average, and a compound carries its elements' errors in proportion.", "Our list of phases has no other structure of this formula, so none was compared.", "Without a U, the gap in r²SCAN+rVV10 of a compound with moments on an open d shell can be several times too narrow.", "r²SCAN+rVV10 can choose the wrong magnetic order, or give one to a crystal that really has none."], "caution": "Some of these results are doubtful; see the notes after them.", "values": {"formation_energy_eV_per_atom": -1.297, "energy_above_hull_meV_per_atom": 0, "cohesive_energy_eV_per_atom": 4.01, "band_gap_eV": 1.0, "gap_is_direct": false, "least_direct_gap_eV": 1.02, "density_g_per_cm3": 3.32, "volume_Å3_per_atom": 19.93, "magnetic_order": "ferromagnetic", "kind_of_order_is_decided_in_this_method": false, "net_moment_μB_per_formula_unit": 3.0, "dimensions_of_bonding": 2, "is_polar": false, "nearest_neighbours_Å": {"Cr–Cl": 2.36, "Cr–S": 2.38}, "neighbours": {"Cr": "2 Cl at 2.36 Å and 4 S (2 at 2.38 and 2 at 2.41 Å) [CrCl₂S₄ octahedron, angles 84 to 96°]", "S": "4 Cr (2 at 2.38 and 2 at 2.41 Å)", "Cl": "2 Cr at 2.36 Å (93° apart)"}, "shortest_distances_of_other_pairs_Å": {"Cr–Cr": 3.43}, "lowest_mixture_of_other_formulas": [{"formula": "Cr2S3", "space_group": "R-3", "share_of_atoms": 0.556, "formation_energy_eV_per_atom": -1.059, "structure_is_from": "the Materials Project"}, {"formula": "CrCl3", "space_group": "R-3", "share_of_atoms": 0.444, "formation_energy_eV_per_atom": -1.594, "structure_is_from": "the Materials Project"}], "energy_above_that_mixture_meV_per_atom": 0}, "structure": {"origin_choice": 2, "cell": {"a": 3.433, "b": 4.764, "c": 7.311}, "sites": [["Cr", "2a", 0.25, 0.25, 0.1393], ["S", "2b", 0.25, 0.75, 0.0858], ["Cl", "2b", 0.25, 0.75, 0.6389]], "relaxed_in": "r²SCAN+rVV10", "before_relaxation": {"source": "a calculated one, made by putting other elements into a structure from the Materials Project or the Crystallography Open Database and relaxing it with the learned potential PET-OMat", "space_group": "Pmmn", "origin_choice": 2, "cell": {"a": 3.445, "b": 4.768, "c": 8.376}, "sites": [["Cr", "2a", 0.25, 0.25, 0.123], ["S", "2b", 0.25, 0.75, 0.0719], ["Cl", "2b", 0.25, 0.75, 0.6807]]}}, "notes_on_the_results": {"notes": ["Through its 4 S and 2 Cl, Cr shares edges with 6 Cr, and corners with 2 Cr (Cr–S–Cr 161°).", "The strongest bonds, judged by their lengths, form layers, and the shortest contact between those is Cl–Cl at 3.57 Å.", "The formation energy is relative to antiferromagnetic bcc Cr, orthorhombic S₈ and Cl₂ molecules.", "The magnetic order is undecided, since the lowest states are too close to rank with confidence.", "The gap depends on the order: in r²SCAN+rVV10 and on the same k-points, another state, with opposed spins and no net moment, has a gap that is 0.16 eV wider.", "The band gap is indirect, from the zone-boundary point k = (0, 0, 0.5) to Γ. Both edges of the gap belong to the majority spin. The least direct gap within one spin lies at the zone-boundary point k = (0, 0, 0.5). Here k is in the reciprocal axes of the conventional cell."]}, "run_times": {"relaxation_and_ground_state": ["r²SCAN+rVV10 single point, 21 runs: from 4 s (6 atoms, 48 k-points, light settings) to 24 s (6 atoms, 240 k-points, spin-polarised, light settings) on 4 vCPUs, summing to 3.9 min.", "r²SCAN+rVV10 single point (12 atoms, 32 k-points, spin-polarised, light settings): 2 s on one H100 GPU.", "r²SCAN+rVV10 single point (12 atoms, 36 k-points, spin-polarised, light settings): 3 s on 16 vCPUs (AMD EPYC).", "r²SCAN+rVV10 relaxation, 3 runs (6 atoms, spin-polarised): from 7 s (144 k-points, 2 steps) to 16 s (80 k-points, 3 steps) on 4 vCPUs, summing to 37 s.", "r²SCAN+rVV10 relaxation, 2 runs (spin-polarised, 2 steps): 5 s (6 atoms, 320 k-points) and 10 s (12 atoms, 160 k-points) on 16 vCPUs.", "r²SCAN+rVV10 single point with band energies, 3 runs (6 atoms, 320 k-points, spin-polarised): from 13 s (bands at 7 k-points) to 29 s (bands at 192 k-points) on 4 vCPUs (Intel Xeon), summing to 62 s.", "Together these used 27 vCPU-minutes and 2 s of an H100."]}}